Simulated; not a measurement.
{"formula": "Lu3ScO6", "space_group": "R-3", "property": "point defect", "of": {"defect": "O vacancy", "site": ["O", "18f", 0.0258, 0.2112, 0.4024]}, "method": {"name": "r²SCAN supercell at one k-point, searched from several starting structures in PBEsol, corrected for its size, and set against HSE06's band edges", "program": "VASP 6.6.1, with our DFT code for the band edges and the permittivity, and pydefect 0.10.1 for the correction", "known_error": "Seven anion vacancies' levels were 0.6 eV from measured ones on average; formation energies were 0.5 eV off for Schottky and Frenkel pairs, nearly all in halides, and a like calculation of neutral oxygen vacancies was 0.8 eV off."}, "notes": ["The remaining notes are on the crystal's structure and ground state.", "The gap in r²SCAN is typically 20 to 30% too narrow, by our tests."], "caution": "Some of these results are doubtful; see the notes after them.", "structure": {"cell": {"a": 9.266, "c": 10.786}, "sites": [["Lu", "18f", 0.0411, 0.2666, 0.2062], ["Sc", "3a", 0, 0, 0], ["Sc", "3b", 0, 0, 0.5], ["O", "18f", 0.0258, 0.2112, 0.4024], ["O", "18f", 0.0279, 0.1865, 0.8771]], "relaxed_in": "r²SCAN", "starting_structure": "a guess, made by putting other elements into another crystal's structure, and relaxing or resizing it with learned potentials"}, "values": {"host_band_gap_eV": 5.95, "stable_charges": [2, 1, 0, -1, -2], "transition_levels": [{"charges": "+2/+1", "above_valence_band_eV": 2.92, "below_conduction_band_eV": 3.03}, {"charges": "+1/0", "above_valence_band_eV": 3.96, "below_conduction_band_eV": 1.99}, {"charges": "0/-1", "above_valence_band_eV": 5.61, "below_conduction_band_eV": 0.34}, {"charges": "-1/-2", "above_valence_band_eV": 5.91, "below_conduction_band_eV": 0.05}], "formation_energy_with_fermi_level_at_valence_band_top_eV": {"+2": -6.35, "+1": -3.44, "0": 0.53, "-1": 6.14, "-2": 12.04, "-3": 18.14, "-4": 24.72}, "formation_energy_with_fermi_level_in_mid_gap_eV": -0.46, "growth_for_these_energies": {"favours_the_defect": "most", "chemical_potentials_from_elements_at_0_K_eV": {"O": -6.43}, "in_equilibrium_with": ["elemental Lu", "elemental Sc"]}, "opposite_growth": {"chemical_potentials_from_elements_at_0_K_eV": {"O": -1.1}, "in_equilibrium_with": ["O₂ gas at 1000 K and 1 bar"], "adds_to_formation_energy_eV": 5.33}, "unpaired_electrons": {"+2": 0, "+1": 1, "0": 0, "-1": 1, "-2": null}, "capture_of_a_carrier": {"charge_before": 2, "captures": "electron", "zero_phonon_line_eV": 3.03, "relaxation_energy_eV": 0.98, "mean_phonon_energy_meV": 48, "huang_rhys_factor": 20.6, "classical_barrier_to_nonradiative_capture_eV": 1.07, "emission_peak_if_radiative_eV": 2.05, "emission_width_at_300_K_eV": 0.6}}, "ground_state": {"method": "r²SCAN", "program": "our DFT code", "energy_above_hull_meV_per_atom": 0, "magnetic_order": "none"}, "notes_on_the_results": {"notes": ["Charges from +2 to −4 were calculated, in a supercell of 80 atoms whose images lie 10.8 Å apart. There, at one mean-value k-point, away from Γ, VASP relaxed 19 defect structures with PBEsol, and then, with r²SCAN, the best at each charge that the defect held. A relaxation stops, often at its first step in the second functional, once it is predicted to gain under 4 meV more in the first or 8 meV in the second, and that gain is counted. One that runs out of steps may have up to 50 meV left. The size correction (after Kumagai and Oba) uses a static permittivity of 11.4 to 13.1 by axis. Of two sites it is on the one that is lowest at a charge of +2, by 0.05 eV in PBEsol. Its other charges were started only there, and on another site its levels may differ.", "Aligned by the mean electrostatic potential, HSE06's valence-band top lies 0.88 eV below r²SCAN's, and its conduction-band bottom 0.29 eV above r²SCAN's, whose gap is 4.78 eV with the supercell's settings. Unless it is said below, a deep level stays put while those edges move, so its depth changes by that edge's shift.", "At a charge of +2, its nearest Sc (at first 2.13 Å away) moves about 0.25 Å outwards, and its 3 nearest Lu (at first 2.16 to 2.29 Å away) move about 0.25 Å outwards. At a charge of +1, with one unpaired electron and 65% of the atoms' spin on three Lu and one Sc, its nearest Sc (at first 2.13 Å away) moves about 0.1 Å outwards, and its 3 nearest Lu (at first 2.16 to 2.29 Å away) move about 0.1 Å outwards. At a charge of 0, its nearest Sc (at first 2.13 Å away) moves by under 0.05 Å on average, and its 3 nearest Lu (at first 2.16 to 2.29 Å away) move by under 0.05 Å on average. At a charge of −1, with one unpaired electron and 38% of the atoms' spin on one Sc, its nearest Sc (at first 2.13 Å away) moves about 0.1 Å inwards, and its 3 nearest Lu (at first 2.16 to 2.29 Å away) move about 0.05 Å inwards. At a charge of −2, with two unpaired electrons and 51% of the atoms' spin on one Sc and one Lu, its nearest Sc (at first 2.13 Å away) moves about 0.2 Å inwards, and its 3 nearest Lu (at first 2.16 to 2.29 Å away) move about 0.05 Å inwards.", "At a charge of +2 the defect can capture an electron from the conduction-band bottom, which frees 3.03 eV. The atoms then move, by 4.0 amu^½ Å in mass-weighted distance, and give 0.98 eV to phonons, so the emission peaks at 2.05 eV. Of that relaxation, 0.34 eV is the correction for the cell's size, mostly for the ions' polarisation beyond it. The motion and its forces are only those within the cell. By the forces that set off that motion, the phonons' mean energy is 48 meV, and so the Huang–Rhys factor is 21. That makes the band 0.51 eV wide at half its height in the cold, and 0.60 eV at 300 K. The two states' parabolas cross 1.1 eV up, which is the classical barrier to capture without light. Any error in HSE06's gap passes into these energies. Stiff modes rule the phonons' mean energy, so the Huang–Rhys factor is a lower bound. The electron is taken from its band's edge, though by this method it first traps itself in this crystal, by 0.33 eV, which would lower the zero-phonon line by as much. In our tests in GaN, this method's emission peaks were 0.15 to 0.9 eV too low.", "The spin isn't settled, since with no unpaired electrons the charge of −2 lies only about 0.07 eV higher than with two. That near the conduction-band bottom, and at so high a charge, (−1/−2) may not lie in the gap at all, given the error of the correction for the cell's size.", "O₂ is taken as no richer than at 1000 K and 1 bar, and all else is at 0 K. With the Fermi level less than 3.44 eV above the valence-band top its energy is below zero, so it would form until it had pushed the Fermi level back.", "At a charge of −3 and −4, where it isn't stable, the last carriers may be the band's own, which only so small a cell holds near the defect. The size correction reaches 2.4 eV, so the energy at a charge of −4 is less sure. The level (−1/−2) lies inside r²SCAN's own conduction band, and would leave the gap if it moved with that edge to HSE06's. By this method, the last electron at a charge of −1 and −2 is bound hardly more deeply, if at all, than one that traps itself in the perfect crystal, which gains 0.33 eV with its self-interaction avoided. So it may belong or pass to the host, and those charges may not be stable. Each charge's spin was chosen at a k-point that splits degenerate levels, and in PBEsol unless another came close there, so a higher one may be the true one. HSE06 often makes so wide a gap too narrow, by a few tenths of an eV or, in the widest, by over 2 eV, so levels may lie further from one edge or both than is given, and one just inside the true gap may be missed. The edges' error also passes into the formation energies of charged states, and of those with a shallow or localised carrier."]}, "run_times": {"this_property": ["Our DFT code, r²SCAN single point (20 atoms, 54 k-points): 12 s on 4 vCPUs (AMD EPYC).", "Our DFT code, HSE06 single point (20 atoms, 3×3×3 k-mesh): 44 s on 16 vCPUs (AMD EPYC).", "Our DFT code, r²SCAN single point with band energies (20 atoms, 81 k-points, bands at 4 k-points): 15 s on 4 vCPUs (AMD EPYC).", "Our DFT code, r²SCAN DFPT Γ-point phonons, permittivity and Born charges with their ground state (20 atoms, 54 k-points, further k-points of its own for the field's response): 61 s on 16 vCPUs (AMD EPYC).", "pydefect, finite-size charge corrections, 26 runs: 2 to 3 s each on 4 vCPUs, summing to 58 s.", "Its runs, timed or not, include those on the perfect crystal, and any on an element, but not those behind its hull of competing phases."]}}